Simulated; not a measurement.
{"title": "N₂H₄(g) → NH₂* + NH₂*, at an adatom and the nearest rest atom (bare Ga and bare N) on GaN(000-1)-2×2 with Ga adatoms", "sort": "dissociative adsorption", "process": "epitaxy on GaN from the vapour, or its doping, pretreatment or contamination", "equation": "N₂H₄(g) → NH₂* + NH₂*", "surface": "GaN(000-1)-2×2 with Ga adatoms: the face that ends in N, with one adatom over a hollow and one rest atom in each 2×2 unit. It is clean. The site is an adatom and the nearest rest atom (Ga and N), which are bare. In the equation, * marks a group on the surface.", "molecules": ["hydrazine"], "series": [{"series": "dissociative adsorption, as the reaction changes (crystal: GaN; face: (000-1)-2×2 with metal adatoms; cover of the other sites: none; at an adatom and the nearest rest atom (bare Ga and bare N))", "what_changes": "the reaction", "here": "N₂H₄(g) → NH₂* + NH₂*"}, {"series": "dissociative adsorption, as the face changes (reaction: N₂H₄(g) → NH₂* + NH₂*; crystal: GaN; cover of the other sites: none)", "what_changes": "the face", "here": "(000-1)-2×2 with metal adatoms, at an adatom and the nearest rest atom (bare Ga and bare N)"}, {"series": "dissociative adsorption, as the crystal changes (reaction: N₂H₄(g) → NH₂* + NH₂*; face: (000-1)-2×2 with metal adatoms; cover of the other sites: none; site: an adatom and the nearest rest atom)", "what_changes": "the crystal", "here": "GaN, at an adatom and the nearest rest atom (bare Ga and bare N)"}], "method": {"slab": "The slab has 8 atomic layers, and was built at the bulk's r²SCAN+rVV10 lattice constants. Its lowest two layers are held, as is the underside's ending of H on three dangling bonds in four and NH₃ on the fourth. The top's reconstruction and cover were chosen, and weren't tested against others. For this record DFT relaxed all but the 45 held atoms of the slab's 120 (Ga₅₁N₅₁H₁₈), in a periodic cell of 11.01 by 11.01 Å at 120° (1.05 nm²) that is 27.5 Å high.", "dft": "Plane-wave PAW DFT in our DFT code, with a cutoff of 510 eV (around which the plane waves fade out), a 2×2 mesh of k-points shifted from Γ by 0.5 and 0.5 of a step, Gaussian smearing of 0.02 eV and a dipole correction. Each gas is one molecule in a box, at the same cutoff. Structures were converged on r²SCAN+rVV10's own forces, to 0.03 eV/Å unless a doubt says otherwise, by our optimiser, in which a learned potential only chooses the next point. Each energy is then a single point with a search for lower electronic states, magnetic ones included. The values in HSE06-D3(BJ), rev-vdW-DF2 and RPBE are such single points on r²SCAN+rVV10's structures, and not those methods' own minima or saddles. RPBE has no dispersion term, so can put a state that dispersion binds, as it does a large adsorbed molecule, far too high.", "search": "Paths were searched with the potential PET-MAD (PET-MAD-S 1.6, learned from r²SCAN without spin), with D3(BJ) added. From 2 choices of reacting atoms it relaxed 96 poses with the bonds half made, tried to climb from 2 of them to saddles, and drove the bonds from 10 other starts, and found 12 paths, repeats included. The choices were of these sorts: NH₂ goes to the Ga adatom and NH₂ to the N rest atom; NH₂ goes to the N rest atom and NH₂ to the Ga adatom. 3 of the lowest paths were then tried in DFT. The record gives one that runs downhill from the gas if there is one, and otherwise the lowest, preferring those without side reactions. Each saddle has a negative curvature in DFT, and was followed down on both sides. A lower path, or another reaction altogether, may exist. Any barrier between the gas and the path's start wasn't searched for in DFT.", "zero_point_terms": "They are harmonic, from the vibrations of 14 atoms at and around the reacting bonds, with all the others held. Each is for r²SCAN+rVV10's own states, and needn't suit a method whose value is between others.", "warnings": "The optimiser's points go through the program's interface for dynamics, which can warn of a trajectory's energy whenever the search jumps to an unrelated structure. A real change of electronic state at a given structure shows against its single point, and is then listed as a doubt."}, "known_errors": ["This sort of step missed our check against measurements. Against 3 measured activation energies of hydrides' and HCl's sticking on Si(001) and Ge(001), with zero-point terms added and the lowest of our mechanisms for each, r²SCAN+rVV10 was off by 0.33 eV on average (98% of their mean size), and too low in each. On the same structures the error was 0.26 eV (77%) in HSE06-D3(BJ), 0.21 eV (62%) in rev-vdW-DF2, 0.19 eV (57%) in RPBE. An apparent activation energy of sticking is only a rough measure of the saddle's energy from the gas.", "In 94 random steps of this kind, a second search with two to four times the tries found a path more than 0.1 eV lower, or one with no barrier, in 6, where barriers averaged 1.0 eV. Six slower ones hadn't ended, and neither search can find a mechanism that wasn't among its routes.", "On our structures, mostly of non-metals, VASP's single points repeated 133 of r²SCAN+rVV10's barriers to 0.008 eV on average (1% of their mean size), and 159 reaction energies to 0.012 eV (1%). A finer k-mesh moved such values by under 0.01 eV on average (under 1%), and by 0.17 eV at most.", "Energies are electronic ones, extrapolated to no smearing, with no zero-point, thermal or entropy terms and no spin–orbit coupling. They hold for this slab and coverage, and the slab's size wasn't varied for this case."], "reacting_bonds": {"site_and_mechanism": "NH₂ goes to the N rest atom and NH₂ to the Ga adatom", "bonds_to_form": ["N121–N4", "N122–Ga119"], "bonds_to_break": ["N121–N122"]}, "outcome": "One saddle was found on the path.", "values": [{"quantity": "barrier", "definition": "The energy of the saddle less that of the adsorbed complex. The path itself starts 0.04 eV above the latter, and no barrier between those two was calculated.", "eV": {"r²SCAN+rVV10": 1.28, "HSE06-D3(BJ)": 1.57, "rev-vdW-DF2": 1.16, "RPBE": 1.22}, "agreement": "The slab's 3 methods with dispersion span 0.41 eV, or 32% of r²SCAN+rVV10's value.", "zero_point_term_to_add_eV": {"r²SCAN+rVV10": -0.09}}, {"quantity": "saddle's energy from the gas", "definition": "The energy of the saddle less that of the reactants apart. It's negative where the saddle lies below the gas's level.", "eV": {"r²SCAN+rVV10": -0.6, "HSE06-D3(BJ)": -0.33, "rev-vdW-DF2": -0.46, "RPBE": 0.15}, "agreement": "The slab's 3 methods with dispersion agree on the sign, and span 0.27 eV, or 45% of r²SCAN+rVV10's value. RPBE, without dispersion, has the opposite sign to r²SCAN+rVV10.", "zero_point_term_to_add_eV": {"r²SCAN+rVV10": 0.0}}, {"quantity": "reverse barrier", "definition": "The energy of the saddle less that of the path's end.", "eV": {"r²SCAN+rVV10": 2.37, "HSE06-D3(BJ)": 2.73, "rev-vdW-DF2": 2.23, "RPBE": 2.32}, "agreement": "The slab's 3 methods with dispersion span 0.50 eV, or 21% of r²SCAN+rVV10's value.", "zero_point_term_to_add_eV": {"r²SCAN+rVV10": -0.01}}, {"quantity": "adsorption energy", "definition": "The energy of the adsorbed complex less that of the reactants apart. It's negative where the gas binds, before it reacts. Only places near the reacting sites were searched.", "eV": {"r²SCAN+rVV10": -1.88, "HSE06-D3(BJ)": -1.9, "rev-vdW-DF2": -1.62, "RPBE": -1.07}, "agreement": "The slab's 3 methods with dispersion agree on the sign, and span 0.28 eV, or 15% of r²SCAN+rVV10's value. RPBE, without dispersion, has the same sign as r²SCAN+rVV10.", "zero_point_term_to_add_eV": {"r²SCAN+rVV10": 0.1}}, {"quantity": "reaction energy", "definition": "The energy of the path's end less that of the reactants apart. It's negative where the step releases energy. The product is the minimum in which this path ends, and may not be the lowest.", "eV": {"r²SCAN+rVV10": -2.97, "HSE06-D3(BJ)": -3.05, "rev-vdW-DF2": -2.69, "RPBE": -2.17}, "agreement": "The slab's 3 methods with dispersion agree on the sign, and span 0.36 eV, or 12% of r²SCAN+rVV10's value. RPBE, without dispersion, has the same sign as r²SCAN+rVV10.", "zero_point_term_to_add_eV": {"r²SCAN+rVV10": 0.01}}], "rate_constants": {"about": "log₁₀ of rates in s⁻¹ over one saddle at one site, by harmonic transition-state theory. Each takes its method's energies, and r²SCAN+rVV10's quantum vibrations of the atoms that the zero-point terms cover, with those under 50 cm⁻¹ raised to that. The spread is that of the methods with dispersion. It isn't the whole error, since tunnelling, other paths, anharmonic motion and the other atoms' entropy are left out. None is given where a barrier is too low for the theory, or from a molecule that the method binds by under 3kT. They haven't been checked against measurements, and aren't rates of growth or etching.", "tables": [{"of": "From the gas over the saddle. It's for a free site and an ideal gas at 1 Torr, and holds while adsorbed molecules mostly desorb again. None is given where they would mostly fill the site.", "rates": [{"celsius": 700, "log10_per_second": {"r²SCAN+rVV10": 4.3, "HSE06-D3(BJ)": 3.0, "rev-vdW-DF2": 3.6, "RPBE": 0.5}, "spread_in_decades": 1.3}, {"celsius": 900, "log10_per_second": {"r²SCAN+rVV10": 4.0, "HSE06-D3(BJ)": 2.8, "rev-vdW-DF2": 3.4, "RPBE": 0.8}, "spread_in_decades": 1.2}, {"celsius": 1100, "log10_per_second": {"r²SCAN+rVV10": 3.7, "HSE06-D3(BJ)": 2.7, "rev-vdW-DF2": 3.2, "RPBE": 1.0}, "spread_in_decades": 1.0}]}, {"of": "From the adsorbed complex over the saddle. The molecule can desorb instead, so this doesn't rank gases by how readily they react.", "rates": [{"celsius": 700, "log10_per_second": {"r²SCAN+rVV10": 6.4, "HSE06-D3(BJ)": 4.9, "rev-vdW-DF2": 7.0, "RPBE": 6.7}, "spread_in_decades": 2.1}, {"celsius": 900, "log10_per_second": {"r²SCAN+rVV10": 7.5, "HSE06-D3(BJ)": 6.3, "rev-vdW-DF2": 8.0, "RPBE": 7.8}, "spread_in_decades": 1.7}, {"celsius": 1100, "log10_per_second": {"r²SCAN+rVV10": 8.3, "HSE06-D3(BJ)": 7.3, "rev-vdW-DF2": 8.7, "RPBE": 8.5}, "spread_in_decades": 1.4}]}, {"of": "Backwards from the path's end over the saddle.", "rates": [{"celsius": 700, "log10_per_second": {"r²SCAN+rVV10": -0.3, "HSE06-D3(BJ)": -2.1, "rev-vdW-DF2": 0.5, "RPBE": 0.0}, "spread_in_decades": 2.6}, {"celsius": 900, "log10_per_second": {"r²SCAN+rVV10": 1.8, "HSE06-D3(BJ)": 0.3, "rev-vdW-DF2": 2.4, "RPBE": 2.1}, "spread_in_decades": 2.1}, {"celsius": 1100, "log10_per_second": {"r²SCAN+rVV10": 3.3, "HSE06-D3(BJ)": 2.0, "rev-vdW-DF2": 3.8, "RPBE": 3.5}, "spread_in_decades": 1.8}]}]}, "states": {"about": "All of these are r²SCAN+rVV10's, unless a key names another method. An atom's number is its place in the cell, and a bonded neighbour is any atom within about 1.3 times the sum of the covalent radii, which at a saddle can be a mere contact. Energies count from the surface before the step, with any arriving gas far away. An imaginary wavenumber is from DFT's curvature along a direction that the optimiser's model gave, so its size is a lower limit. Stiff vibrations are the harmonic ones above 1300 cm⁻¹, of the atoms around the reacting bonds alone. A slab's gap and edges are those of the whole thin slab at its k-points, surface states and underside included, so they aren't the material's own. Those points omit Γ, so they can overstate even the slab's gap, and serve only to compare states. Where a molecule has no bound empty level, its LUMO is a state of its box. The dipole is the whole cell's, and is positive where its positive end is on top.", "in_order": [{"state": "the surface before the step", "is": "a minimum", "bonded_neighbours_Å": {"N4": "Ga16 1.85, Ga13 1.85, Ga18 1.85", "Ga119": "N5 1.95, N8 1.95, N10 1.95"}, "bader_charges_e": {"N4": -1.61, "Ga119": 1.39}, "gap_eV": {"r²SCAN+rVV10": 1.23, "HSE06-D3(BJ)": 1.93}, "band_edges_from_the_vacuum_eV": {"r²SCAN+rVV10": {"highest_filled": -5.01, "lowest_empty": -3.78}, "HSE06-D3(BJ)": {"highest_filled": -5.23, "lowest_empty": -3.3}}, "dipole_e_Å": -0.21}, {"state": "the arriving gas", "is": "a molecule of N₂H₄", "lengths_Å": {"N121–N122": 1.43}, "stiff_vibrations_per_cm": [1306, 1338, 1673, 1688, 3439, 3452, 3548, 3554], "bonded_neighbours_Å": {"N121": "H125 1.01, H126 1.02, N122 1.43", "N122": "H123 1.01, H124 1.02, N121 1.43"}, "bader_charges_e": {"N121": -0.69, "N122": -0.69}, "homo_lumo_gap_eV": {"r²SCAN+rVV10": 5.76, "HSE06-D3(BJ)": 6.3}}, {"state": "the adsorbed complex", "is": "a minimum off the path, the lowest that was found with the gas whole, which may lie at another site", "energy_eV": -1.88, "lengths_Å": {"N121–N122": 1.47, "N121–Ga119": 2.04, "N122–Ga119": 2.91}, "stiff_vibrations_per_cm": [1496, 1615, 1685, 3067, 3431, 3451, 3522], "bonded_neighbours_Å": {"Ga119": "N8 1.97, N5 1.98, N10 1.98, N121 2.04", "N121": "H126 1.02, H125 1.02, N122 1.47, Ga119 2.04", "N122": "H124 1.02, H123 1.04, N121 1.47"}, "bader_charges_e": {"Ga119": 1.6, "N121": -0.79, "N122": -0.71, "sum over the atoms from the gas": 0.15}, "gap_eV": {"r²SCAN+rVV10": 1.2, "HSE06-D3(BJ)": 1.89}, "dipole_e_Å": 0.26, "other_bonds_since_the_reactants": "Ga119–N121 formed"}, {"state": "the path's start", "is": "a minimum", "energy_eV": -1.83, "lengths_Å": {"N121–N4": 3.14, "N122–Ga119": 2.02, "N121–N122": 1.47}}, {"state": "the saddle", "is": "a saddle", "energy_eV": -0.6, "lengths_Å": {"N121–N4": 2.23, "N122–Ga119": 1.92, "N121–N122": 2.06}, "angles_deg": {"N122–N121–N4": 137, "N121–N122–Ga119": 93}, "imaginary_wavenumber_per_cm": 496, "stiff_vibrations_per_cm": [1540, 1564, 3443, 3507, 3554, 3611], "bonded_neighbours_Å": {"N4": "Ga16 1.87, Ga13 1.87, Ga18 1.91", "Ga119": "N122 1.92, N10 1.99, N5 2.03, N8 2.03", "N121": "H126 1.02, H125 1.02", "N122": "H123 1.01, H124 1.01, Ga119 1.92"}, "bader_charges_e": {"N4": -1.45, "Ga119": 1.66, "N121": -0.68, "N122": -1.07, "sum over the atoms from the gas": -0.15}, "gap_eV": {"r²SCAN+rVV10": 1.18, "HSE06-D3(BJ)": 1.9}, "dipole_e_Å": 0.0}, {"state": "the path's end", "is": "a minimum", "energy_eV": -2.97, "lengths_Å": {"N121–N4": 1.48, "N122–Ga119": 1.84, "N121–N122": 3.7}, "stiff_vibrations_per_cm": [1323, 1560, 1637, 3394, 3463, 3498, 3583], "bonded_neighbours_Å": {"N4": "N121 1.48, Ga16 1.92, Ga13 1.92, Ga18 1.95", "Ga119": "N122 1.84, N10 2.05, N5 2.06, N8 2.06", "N121": "H126 1.02, H125 1.02, N4 1.48", "N122": "H124 1.01, H123 1.01, Ga119 1.84"}, "bader_charges_e": {"N4": -1.13, "Ga119": 1.66, "N121": -0.71, "N122": -1.25, "sum over the atoms from the gas": -0.52}, "gap_eV": {"r²SCAN+rVV10": 1.13, "HSE06-D3(BJ)": 1.87}, "dipole_e_Å": -0.29}]}, "structures": {"about": "Positions in Å of the reacting groups and the atoms that hold them, with the vacuum along +z. The slab is periodic in its plane, so two bonded atoms may be printed a cell apart. The minima and saddles are r²SCAN+rVV10's.", "the path's start": "N4 4.57 1.61 16.66; N5 1.90 3.28 16.73; N8 4.46 4.76 16.73; N10 1.90 6.24 16.74; Ga13 3.73 0.11 15.96; Ga16 6.29 1.59 15.96; Ga18 3.71 3.10 15.94; Ga119 2.75 4.77 17.72; N121 3.87 2.82 19.46; N122 3.14 4.09 19.58; H123 2.31 3.90 20.14; H124 3.72 4.71 20.14; H125 3.29 2.24 18.85; H126 4.65 3.02 18.84", "the saddle": "N4 4.57 1.62 16.60; N5 1.91 3.28 16.72; N8 4.46 4.75 16.72; N10 1.91 6.22 16.78; Ga13 3.72 0.08 15.96; Ga16 6.33 1.59 15.96; Ga18 3.68 3.15 15.88; Ga119 2.76 4.75 17.82; N121 4.14 2.36 18.66; N122 3.20 3.99 19.53; H123 2.47 3.61 20.11; H124 3.90 4.43 20.11; H125 3.25 2.28 18.17; H126 4.65 3.09 18.17", "the path's end": "N4 4.57 1.62 16.59; N5 1.91 3.28 16.75; N8 4.46 4.75 16.75; N10 1.91 6.23 16.75; Ga13 3.71 0.04 15.92; Ga16 6.37 1.57 15.92; Ga18 3.65 3.20 15.91; Ga119 2.75 4.76 17.90; N121 4.58 1.61 18.07; N122 2.92 4.47 19.72; H123 2.02 4.39 20.18; H124 3.43 5.21 20.18; H125 3.60 1.69 18.36; H126 4.99 2.49 18.36"}, "run_times": ["relaxations with the learned potential PET-MAD and D3(BJ) (120 atoms): 26 s on 8 vCPUs (Intel Xeon).", "search for the step's paths with the learned potential PET-MAD and D3(BJ) (126 atoms): 850 s on 16 vCPUs (AMD EPYC).", "r²SCAN+rVV10 relaxation in our DFT code, with the learned potential PET-MAD choosing the steps, 4 runs (120 to 126 atoms): 55 to 180 s each on 16 vCPUs (AMD EPYC, Intel Xeon).", "r²SCAN+rVV10 single point in our DFT code, with a search for lower electronic states, 7 runs (120 to 126 atoms): 145 to 1,960 s each on 16 vCPUs (AMD EPYC, Intel Xeon).", "r²SCAN+rVV10 relaxation of a molecule in our DFT code, with the learned potential PET-MAD choosing the steps (6 atoms): 17 s on 8 vCPUs (AMD EPYC).", "r²SCAN+rVV10 single point of a molecule in our DFT code, with a search for lower electronic states (6 atoms): 16 s on 8 vCPUs (AMD EPYC).", "r²SCAN+rVV10 search for saddles and their ends in our DFT code, with the learned potential PET-MAD choosing the steps (126 atoms): 932 s on 16 vCPUs (AMD EPYC).", "rev-vdW-DF2 single point of a molecule in our DFT code, with a search for lower electronic states (6 atoms): 9 s on 8 vCPUs (AMD EPYC).", "RPBE single point of a molecule in our DFT code, with a search for lower electronic states (6 atoms): 6 s on 8 vCPUs (AMD EPYC).", "HSE06-D3(BJ) single point of a molecule in our DFT code, with a search for lower electronic states (6 atoms): 14 s on 8 vCPUs (AMD EPYC).", "rev-vdW-DF2 single point in our DFT code, with a search for lower electronic states (120 atoms): 91 s on 16 vCPUs (AMD EPYC).", "RPBE single point in our DFT code, with a search for lower electronic states (120 atoms): 56 s on 16 vCPUs (AMD EPYC).", "HSE06-D3(BJ) single point in our DFT code, with a search for lower electronic states (120 atoms): 28 s on one H200.", "rev-vdW-DF2 single points on 3 structures in our DFT code, with a search for lower electronic states (126 atoms): 366 s on 16 vCPUs (AMD EPYC).", "RPBE single points on 3 structures in our DFT code, with a search for lower electronic states (126 atoms): 438 s on 16 vCPUs (AMD EPYC).", "HSE06-D3(BJ) single points on 3 structures in our DFT code, with a search for lower electronic states (126 atoms): 79 s on one H100.", "r²SCAN+rVV10 force constants by finite differences in our DFT code, 4 runs (120 to 126 atoms): 1,268 to 2,375 s each on 16 vCPUs (AMD EPYC, AMD EPYC 9755, Intel Xeon).", "r²SCAN+rVV10 force constants by finite differences in our DFT code (6 atoms): 58 s on 8 vCPUs (AMD EPYC)."]}